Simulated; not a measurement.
{"formula": "Ba4Cr2WMoO12", "space_group": "R-3m", "property": "Bader charges", "method": {"name": "r²SCAN+U (U = 1 eV on Cr, 3 eV on W and 2.7 eV on Mo), with Bader's analysis of the density", "program": "our DFT code", "known_error": "In our tests on over 100 crystals, our DFT code's and VASP's mean charges of an element differed by 0.01 e in the median, and by about 0.3 e at most, in perchlorates, where our DFT code's match a calculation with all the electrons."}, "notes": ["A Bader charge is not an oxidation state: in a salt it's usually smaller, and in an alloy it also counts how the atoms share the space.", "Our own script averages the atoms' charges, and gives any maximum of the density on a bond between two like atoms of a non-metal or metalloid to those atoms.", "The values leave out spin–orbit coupling.", "The remaining notes are on the crystal's structure and ground state.", "The gap in r²SCAN+U may be too narrow, but a U on Mo or W can also open a gap in a crystal that is really a metal.", "r²SCAN+U can choose the wrong magnetic order, or give one to a crystal that really has none."], "structure": {"cell": {"a": 5.67, "c": 28.014}, "sites": [["Ba", "6c", 0, 0, 0.1271], ["Ba", "6c", 0, 0, 0.3769], ["Cr", "6c", 0, 0, 0.249], ["W", "3a", 0, 0, 0], ["Mo", "3b", 0, 0, 0.5], ["O", "18h", 0.1612, 0.8388, 0.9604], ["O", "18h", 0.1658, 0.8342, 0.2103]], "relaxed_in": "r²SCAN+U (U = 1 eV on Cr, 3 eV on W and 2.7 eV on Mo)", "starting_structure": "a calculated one from the Materials Project"}, "values": {"mean_charges_e": {"Ba": 1.58, "Cr": 1.89, "W": 3.12, "Mo": 2.31, "O": -1.29}, "mean_basin_volumes_Å3": {"Ba": 20.4, "Cr": 7.9, "W": 8.5, "Mo": 10.3, "O": 12.0}}, "ground_state": {"method": "r²SCAN+U", "program": "our DFT code", "energy_above_hull_meV_per_atom": 23, "magnetic_order": "antiferromagnetic"}, "run_times": {"this_property": ["Our DFT code, r²SCAN+U single point with Bader charges (40 atoms, 98 k-points, spin-polarised): 67 s on 16 vCPUs (AMD EPYC)."]}}